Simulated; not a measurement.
{"title": "Diffusion of W through ε-TaN, by Ta vacancies", "series": ["Guests in ε-TaN, on the Ta site", "W in conducting nitrides, on a metal's site"], "method": "Plane-wave PAW DFT in our DFT code, in a neutral periodic cell of the ideal crystal, of fixed size, at 0 K, with no zero-point energy or spin–orbit coupling. The learned potentials PET-MAD-S 1.6 and PET-OMat-S 1.0 proposed starting structures, and give none of the values. r²SCAN relaxed them with quicker settings: a 2×2×2 k-mesh, a smearing of 0.2 eV, coarser grids, larger cores for a host's late metals, and plane waves that fade out around 390 eV. r²SCAN's energies are single points at those structures, on a 5×4×4 mesh (interpolated from a coarser one) with that cutoff at 510 eV and a search for lower electronic and magnetic states, and are extrapolated from a smearing of 0.1 eV to none. PBEsol, RPBE and optB86b-vdW gave single points on the coarse mesh, with spin only where r²SCAN has moments and with those structures stretched to each one's own lattice, and take r²SCAN's correction for the mesh. HSE06 did likewise at r²SCAN's lattice, for r²SCAN's lowest form and highest saddle alone, though a hybrid on so coarse a mesh is unreliable in a conductor. Tantalum has 13 valence electrons.", "search": "As the barrier was high, each potential led a search of its own. In the one that is kept, the potential found 29 forms and tried 120 paths between them. Over both, r²SCAN made 40 relaxations, screened the saddles that could matter by single points, and made 21 climbing-image elastic bands, from bent starts. No saddle's vibrations were calculated. The search allows one vacancy, within 6.1 Å of the guest, and at most one host atom on a wrong site, so it leaves out clusters of vacancies. This is diffusion through the perfect lattice, while in a real film grain boundaries are often much faster.", "definitions": "The migration barrier is the highest saddle of the lowest path found on which the guest can travel without end, over the defect's lowest form. The pair has to travel as a whole, so the vacancy must also get round the guest, or leave it and come back. A binding energy is positive where the two attract. The activation energies are the highest saddle over the lone guest on its site, with and without the cost of making the vacancy, and hold at low temperature while few guests are paired. But where a vacancy costs less than the binding energy, most guests on these sites are paired in equilibrium, so the one with equilibrium vacancies counts from the pair, and equals the migration barrier. Clusters aren't allowed for. A guest that prefers another sort of site has to pay that difference too. A removed host atom goes to a reservoir at either of two limits. Each is where the host meets that pure element (body-centred cubic Ta; N₂ gas) or, if that comes first, where the other element's vacancies cost nothing. Each method has its own limits, which are named as in r²SCAN. These are outer bounds, which ignore antisites, the host's other compounds and any that the guest would form. A relaxation volume is by how much the defect would swell the crystal at a fixed shape (which the bulk modulus also assumes), and directions are on the conventional cell's three axes.", "known_errors": "Against measurements, the main method's activation energies with equilibrium vacancies, taken at a pure element's chemical potential or midway between the two and not at these records' narrower limits, were 51% off on average (2.25 eV, and at worst 101% too high, for Mo in MoSi₂) for 10 cases in TiC, ZrC, NbC, NiAl, MoSi₂, TiSi₂, CoSi₂ and TiN, and 9 were too high. That misses our mark for the values. The other functionals erred alike. The cell's size and the search's limits explain a part. The rest, which wasn't tested, is probably that real samples are off stoichiometry, and diffuse by clusters of defects or along boundaries. So diffusion in a real film may be many decades faster. The barrier wasn't checked apart from the other terms. In tests, a final mesh 1.6 times as dense moved 9 barriers by 0.01 eV on average (0.4% of their size, and 0.03 eV at most), and 21 vacancies' formation energies by 0.03 eV on average (1.4% of their size, and 0.13 eV at most). Cells of twice the size moved 14 barriers by 0.09 eV on average (3.0% of their size, and 0.39 eV at most), and 12 vacancies' formation energies by 0.07 eV on average (2.3% of their size, and 0.29 eV at most). VASP in our DFT code's place moved 7 barriers by 0.01 eV on average (0.3% of their size, and 0.02 eV at most), and 4 vacancies' formation energies by 0.01 eV on average (0.3% of their size, and 0.02 eV at most). The search can miss a lower path or form. Of 53 routes that a test searched again, twice as hard and with other potentials, 4 ended with a saddle or a resting form over 0.1 eV lower, and 2 with one that much higher, by up to 23% of the barrier. Binding energies are less sure in proportion. The denser mesh moved 7 of them by 0.03 eV on average (9% of their size, and 0.06 eV at most), and the larger cells moved 10 by 0.04 eV (10%, and 0.14 eV at most).", "host": {"name": "ε-TaN", "structure": "the hexagonal ε phase", "space_group": "P-62m (189)", "r²SCAN lattice constants, Å": [5.201, 5.201, 2.909], "r²SCAN bulk modulus, GPa": 324, "supercell": "270 sites, at least 14.55 Å from their images", "formation energy, eV per atom": {"r²SCAN": -1.35, "PBEsol": -1.34, "RPBE": -0.98, "optB86b-vdW": -1.34}, "r²SCAN mean Bader charges, e": {"Ta": 1.72, "N": -1.72}, "r²SCAN chemical potentials, in eV from the pure elements'": {"Ta-rich": {"Ta": 0.0, "N": -2.7}, "N-rich": {"Ta": -2.7, "N": 0.0}}}, "values": {"migration barrier, eV": {"r²SCAN": 4.41, "PBEsol": 4.5, "RPBE": 4.21, "optB86b-vdW": 4.35, "HSE06": 4.57}, "vacancy's formation energy, eV": {"against pure Ta": {"r²SCAN": 2.78, "PBEsol": 2.95, "RPBE": 2.15, "optB86b-vdW": 2.82}, "Ta-rich": {"r²SCAN": 2.78, "PBEsol": 2.95, "RPBE": 2.15, "optB86b-vdW": 2.82}, "N-rich": {"r²SCAN": 0.08, "PBEsol": 0.26, "RPBE": 0.19, "optB86b-vdW": 0.14}}, "activation energy with equilibrium vacancies, eV": {"Ta-rich": {"r²SCAN": 6.73, "PBEsol": 7.03, "RPBE": 5.96, "optB86b-vdW": 6.75}, "N-rich": {"r²SCAN": 4.41, "PBEsol": 4.5, "RPBE": 4.21, "optB86b-vdW": 4.35}}, "binding energy of the lowest pair, eV": {"r²SCAN": 0.46, "PBEsol": 0.42, "RPBE": 0.4, "optB86b-vdW": 0.41}, "activation energy at a fixed concentration of vacancies, eV": {"r²SCAN": 3.95, "PBEsol": 4.08, "RPBE": 3.81, "optB86b-vdW": 3.94}, "the path's highest hop that moves the guest": {"in which": "the guest moves 2.85 Å", "its top over the lowest pair, eV": {"r²SCAN": 4.37, "PBEsol": 4.5, "RPBE": 4.16, "optB86b-vdW": 4.35}}, "directions": "That barrier is for travel within the (0 0 1) plane or any equivalent. A vacancy that goes further than 6.1 Å from the guest wasn't tried, and might open more directions at that barrier.", "migration barrier in all three dimensions (an upper bound), eV": {"r²SCAN": 4.79, "PBEsol": 4.83, "RPBE": 4.39, "optB86b-vdW": 4.73}, "agreement": "r²SCAN, PBEsol, RPBE and optB86b-vdW put the migration barrier from 4.21 to 4.50 eV, a spread of 7% of r²SCAN's value."}, "rates": {"about": "Each is log₁₀ of a rate in s⁻¹, as ν exp(−E/kT) with that functional's energy. ν is 3.4 THz, the frequency in a sine-shaped well of the limiting hop's r²SCAN height, length and mass. That leaves out the entropy and the number of equivalent hops, which can add two or more decades, and an error of 0.1 eV is 0.75 decades at 400 °C.", "one pair's passages over the highest saddle": {"100 °C": {"r²SCAN": -47.0, "PBEsol": -48.2, "RPBE": -44.3, "optB86b-vdW": -46.2}, "400 °C": {"r²SCAN": -20.5, "PBEsol": -21.1, "RPBE": -19.0, "optB86b-vdW": -20.0}, "800 °C": {"r²SCAN": -8.2, "PBEsol": -8.6, "RPBE": -7.2, "optB86b-vdW": -7.9}}}, "the lowest form, in r²SCAN": {"form": "The guest is on a site of Ta, 0.03 Å from its centre. Empty site: Ta (3.3 Å from the guest).", "guest's nearest atoms' distances, Å": {"N": [1.98, 2.02, 2.02]}, "guest's Bader charge, e": 0.88, "guest's Bader volume, Å³": 16.8, "guest's moment, μB": 0.0, "relaxation volume, Å³": -5.1, "atoms around the guest (x y z from it, Å)": "N -1.02 -1.70 0.04; N 2.02 0.01 0.00; N -0.99 1.76 0.02; Ta 0.00 -0.02 -2.86; Ta 0.01 0.02 2.91; N -3.15 0.03 0.01; N 1.64 -2.69 0.06; N 1.60 2.76 0.01; Ta -2.50 -1.51 -1.44; Ta 0.02 -2.98 1.36; Ta 2.55 -1.54 -1.44; Ta -2.58 -1.46 1.46; Ta -2.58 1.51 -1.44; Ta -2.59 1.52 1.47; Ta 0.02 3.02 -1.44; Ta 2.62 1.51 -1.44; Ta 2.63 -1.49 1.46; Ta 2.61 1.52 1.46; Ta 0.02 3.02 1.46"}, "the highest saddle, in r²SCAN": {"on a hop in which": "an atom of Ta moves 2.83 Å", "that atom's nearest atoms' distances, Å": {"N": [1.92, 1.92, 2.43, 2.44]}, "guest's nearest atoms' distances, Å": {"N": [2.13, 2.13, 2.14, 2.14, 2.15, 2.15]}, "guest's Bader charge, e": 1.57, "guest's Bader volume, Å³": 12.9, "guest's moment, μB": 0.0, "relaxation volume, Å³": -2.2, "atoms around the guest (x y z from it, Å)": "N 1.54 0.33 -1.44; N 1.54 0.33 1.44; N -0.53 -1.50 1.43; N -0.53 -1.50 -1.43; N -1.01 1.22 1.44; N -1.01 1.22 -1.44; Ta 0.00 -0.01 2.91; Ta 0.00 -0.01 -2.91; Ta -2.59 1.49 0.00; Ta 2.61 1.50 0.00; Ta 0.09 -3.03 0.00; Ta 2.56 -1.40 1.51; Ta 2.56 -1.40 -1.51; Ta 0.01 2.99 -1.46; Ta 0.01 2.99 1.46; Ta -2.57 -1.52 1.45; Ta -2.57 -1.52 -1.45"}, "path": {"about": "Energies here are r²SCAN's with the quicker settings, over form A, which is the lowest with the final ones. These hops can be repeated without end, and each round advances the guest by 2.6 Å along [0 1 0] on average.", "forms": {"A": {"energy, eV": 0.0, "form": "The guest is on a site of Ta, 0.03 Å from its centre. Empty site: Ta (3.3 Å from the guest)."}, "B": {"energy, eV": 0.7, "form": "The guest is on a site of Ta, 0.08 Å from its centre. Empty site: Ta (2.9 Å from the guest)."}, "C": {"energy, eV": 0.94, "form": "The guest is on a site of Ta, 0.02 Å from its centre. Empty site: Ta (5.2 Å from the guest)."}, "D": {"energy, eV": 0.99, "form": "The guest is on a site of Ta, 0.01 Å from its centre. Empty site: Ta (6.0 Å from the guest)."}, "E": {"energy, eV": 0.93, "form": "The guest is on a site of Ta, 0.01 Å from its centre. Empty site: Ta (5.2 Å from the guest)."}}, "hops": [{"from": "B", "to": "B", "in which": "the guest moves 2.85 Å", "top, eV": 4.29}, {"from": "B", "to": "C", "in which": "an atom of Ta moves 2.84 Å", "top, eV": 4.27}, {"from": "C", "to": "D", "in which": "an atom of Ta moves 2.83 Å", "top, eV": 4.4}, {"from": "D", "to": "E", "in which": "an atom of Ta moves 2.84 Å", "top, eV": 4.39}, {"from": "E", "to": "B", "in which": "an atom of Ta moves 2.83 Å", "top, eV": 4.21}]}, "run_times": ["r²SCAN relaxation of the perfect supercell, in our DFT code (270 atoms): 568 s on 16 vCPUs (AMD EPYC).", "r²SCAN single points at the full cutoff, on the fine mesh with a search for lower electronic states, and on the coarse mesh, in our DFT code, 3 runs (269 to 270 atoms): 63 to 91 s each on one H200.", "single points in PBEsol, RPBE, optB86b-vdW, in our DFT code, 3 runs (269 to 270 atoms): 1,193 to 1,600 s each on 8 vCPUs (AMD EPYC, Intel Xeon).", "relaxations of a reference crystal or molecule in each functional, in our DFT code, 8 runs (1 to 6 atoms): 5 to 84 s each on 8 vCPUs (AMD EPYC, Intel Xeon).", "a search for forms and paths with the learned potential PET-OMat-S 1.0, which only proposes structures (269 atoms): 4,451 s on 8 vCPUs (AMD EPYC).", "a stretch of the search for the lowest path, which is many r²SCAN relaxations and elastic bands, in our DFT code, 7 runs (269 atoms): 3,008 to 14,224 s each on 32 vCPUs (AMD EPYC, AMD EPYC 9755, Intel Xeon).", "a stretch of the search for the lowest path, which is many r²SCAN relaxations and elastic bands, in our DFT code, 4 runs (269 atoms): 2,943 to 3,212 s each on 16 vCPUs (AMD EPYC, Intel Xeon).", "a stretch of the search for the lowest path, which is many r²SCAN relaxations and elastic bands, in our DFT code, 2 runs (269 atoms): 960 to 2,577 s each on one H100.", "a search for forms and paths with the learned potential PET-MAD-S 1.6, which only proposes structures (269 atoms): 2,889 s on 16 vCPUs (Intel Xeon).", "r²SCAN single points at the full cutoff, on the fine mesh with a search for lower electronic states, and on the coarse mesh, in our DFT code, 5 runs (269 atoms): 59 to 130 s each on one H100.", "single points in PBEsol, RPBE, optB86b-vdW, in our DFT code (269 atoms): 195 s on one H100.", "single points in HSE06, in our DFT code (269 atoms): 233 s on one H100.", "a search for single sites' forms with the learned potential PET-OMat-S 1.0, which only proposes structures, 2 runs (269 to 270 atoms): 406 to 2,452 s each on 4 vCPUs (AMD EPYC, Intel Xeon).", "r²SCAN relaxations of one site, in our DFT code (270 atoms): 1,576 s on 16 vCPUs (AMD EPYC).", "r²SCAN relaxations of one site, in our DFT code (269 atoms): 1,953 s on 8 vCPUs (AMD EPYC)."]}